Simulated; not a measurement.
{"formula": "CaPdGe", "space_group": "P-62m", "property": "band gap", "method": {"name": "HSE06, without phonons or spin–orbit coupling", "program": "dft", "known_error": "In our tests HSE06 closed several narrow gaps, of up to 0.3 eV, and an optical one of 0.75 eV. A zero can also be false where the real crystal has a lower symmetry."}, "structure": {"cell": {"a": 7.081, "c": 4.06}, "sites": [["Ca", "3f", 0.4112, 0, 0], ["Pd", "1a", 0, 0, 0], ["Pd", "2d", "1/3", "2/3", 0.5], ["Ge", "3g", 0.7536, 0, 0.5]], "relaxed_in": "r²SCAN", "starting_structure": "a guess, made by putting other elements into a known structure and scaling its cell"}, "values": {"band_gap_eV": 0.0}, "ground_state": {"method": "r²SCAN", "program": "dft", "energy_above_hull_meV_per_atom": 121, "band_gap_eV": 0.0, "magnetic_order": "none"}, "notes_on_the_results": {"notes": ["The remaining notes are on the crystal's structure and ground state.", "The crystal lies 121 meV per atom above another structure of this formula, one from OQMD in space group Imm2."]}, "run_times": {"this_property": ["HSE06 single point with band energies (9 atoms, 112 k-points, bands at 3 k-points): 18 s on 16 vCPUs (AMD EPYC)."]}}